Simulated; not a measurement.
{"formula": "Ag2HgGeTeS3", "space_group": "Cm", "property": "refractive index and optical absorption", "method": {"name": "r²SCAN+rVV10 by independent particles, moved to HSE06's gap, without excitons, local fields, phonons or spin–orbit coupling", "program": "dft", "known_error": "In our tests on 54 crystals with direct gaps over 1.2 eV, it missed the refractive index measured below the gap by 3% on average, while Abbe numbers were about a quarter too high, and absorption near the edge was often only half the measured."}, "notes": ["The onsets share the error of HSE06's gap. In our tests on 80 compounds of Cu or Ag, HSE06 missed the measured gap by 0.35 eV on average, and was usually too narrow.", "The remaining notes are on the crystal's structure and ground state.", "The ground state's two gaps alone don't show whether spin–orbit coupling has inverted the bands.", "r²SCAN+rVV10 puts Cu's and Ag's filled d levels too high, so such a compound's gap is typically 0.6 to 1.1 eV too narrow, and can close."], "caution": "Some of these results are doubtful; see the notes after them.", "values": {"refractive_index_at_long_wavelengths": 2.88, "electronic_permittivity": 8.29, "refractive_index_at_589_nm": 3.11, "refractive_index_at_589_nm_by_polarisation": {"along b": 2.87, "at 55° from c": 3.21, "at 21° from a": 3.26}, "birefringence_at_long_wavelengths": 0.11, "birefringence_at_589_nm": 0.393, "abbe_number": null, "onset_of_direct_absorption_at_1_per_μm_eV": 0.99, "onset_above_band_gap_eV": 0.19, "onset_of_direct_absorption_at_10_per_μm_eV": 2.39, "direct_absorption_at_589_nm_per_μm": 7.2, "efficiency_of_an_ideal_solar_cell_0.5_μm_thick_by_direct_absorption_percent": 21.9}, "structure": {"cell": {"a": 8.299, "b": 7.958, "c": 7.138, "beta": 124.11}, "sites": [["Ag", "4b", 0, 0.1998, 0], ["Hg", "2a", 0.4426, 0, 0.4773], ["Ge", "2a", 0.9406, 0, 0.4613], ["Te", "2a", 0.314, 0, 0.7558], ["S", "2a", 0.8217, 0, 0.6727], ["S", "4b", 0.3537, 0.2756, 0.2333]], "relaxed_in": "r²SCAN+rVV10", "starting_structure": "a calculated one from the Open Quantum Materials Database"}, "ground_state": {"method": "r²SCAN+rVV10", "program": "dft", "energy_above_hull_meV_per_atom": 37, "magnetic_order": "none"}, "notes_on_the_results": {"notes": ["Every transition is moved up by 0.56 eV, which makes the least direct gap 0.88 eV, as in HSE06. The band gap in HSE06 is 0.80 eV, and without phonons nothing is absorbed between the two.", "The transition across r²SCAN+rVV10's least direct gap, at Γ, is weak: its Kane energy 2|p|²/m is 0.94 eV, as a mean over polarisations. The first transition at that point whose mean Kane energy is 1 eV or more lies 0.35 eV higher.", "Some polarisation reaches 1 per μm at 0.89 eV, and at 1.39 eV all of them do, a spread of 0.51 eV.", "Up to 8 eV, the mean ε₂, smoothed, has peaks of 8.6 at 4.7 eV and 7.5 at 6.9 eV.", "Light of 589 nm lies above the direct gap, so the index there is the real part of a complex one, which we haven't tested and which can change fast with the wavelength. The mean index rises by 0.2196 from 656 to 486 nm, for an Abbe number of 9.6, which doesn't count, since the crystal absorbs at or near those wavelengths.", "Sunlight (AM1.5G) offers 54.5 mA/cm² above the band gap of 0.80 eV, of which a film 500 nm thick on a mirror, with no reflection at its front, absorbs 46.5. With only the radiative loss of a perfect absorber with that gap, a film's efficiency would be 21.9%. That is as uncertain as the absorption near the edge.", "The shift exceeds the gap that it corrects, so the strength of the absorption near the edge is uncertain. If p, d or f levels of Hg and Te form a band edge, spin–orbit coupling mixes them, which can brighten a weak or forbidden transition, though not one that parity forbids, and can shrink the spread between polarisations."]}, "run_times": {"this_property": ["HSE06 single point with band energies, 2 runs (8 atoms, 75 k-points): 73 s (bands at 5 k-points) and 94 s (bands at 4 k-points) on 16 vCPUs (AMD EPYC).", "HSE06 single point (8 atoms, 75 k-points): 48 s on 16 vCPUs (AMD EPYC).", "r²SCAN+rVV10 single point with independent-particle optics, 2 runs (8 atoms, 175 k-points): 37 s (1 k-point for the optics, 11 empty bands) and 11 min (37 empty bands) on 4 vCPUs (AMD EPYC).", "Together these used 1.7 vCPU-hours."]}}